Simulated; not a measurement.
{"formula": "NaAgC5O5·2H2O", "space_group": "Pbcm", "property": "electric field gradients and quadrupole couplings", "method": {"name": "r²SCAN+rVV10", "program": "dft", "known_error": "In our tests on 74 crystals, 83 quadrupole couplings of various elements lay typically 10% from the measured ones, and within 25% four times in five, though small ones can be far off."}, "notes": ["The gradients are for atoms at rest. Vzz is the tensor's principal value of largest size. A coupling is the size of eQVzz/h, for the isotope's tabulated quadrupole moment Q (Stone, IAEA, INDC(NDS)-0833, 2021). A site's number counts its element's sites in the structure's order.", "Our tests had no ²H. Where water or a CH₃, NH₃ or NH₄ group turns, a measured coupling is an average, and can be far smaller.", "The remaining notes are on the crystal's structure and ground state.", "r²SCAN+rVV10 puts Cu's and Ag's filled d levels too high, so such a compound's gap is typically 0.8 to 1.5 eV too narrow, and can close."], "caution": "Some of these results are doubtful; see the notes after them.", "structure": {"cell": {"a": 8.726, "b": 5.948, "c": 14.457}, "sites": [["Na", "4c", 0.0826, 0.25, 0], ["Ag", "4c", 0.5265, 0.25, 0], ["H", "8e", 0.0263, 0.5526, 0.1521], ["H", "8e", 0.1927, 0.6002, 0.1198], ["C", "4d", 0.2292, 0.0792, 0.25], ["C", "8e", 0.3288, 0.0969, 0.1683], ["C", "8e", 0.4879, 0.1135, 0.1998], ["O", "4d", 0.0887, 0.0512, 0.25], ["O", "8e", 0.0914, 0.5623, 0.097], ["O", "8e", 0.2897, 0.0954, 0.0858], ["O", "8e", 0.4001, 0.6257, 0.1458]], "relaxed_in": "r²SCAN+rVV10", "starting_structure": "a measured one from the Crystallography Open Database"}, "values": {"sites": {"Na": {"Vzz_1e21_V_per_m2": -0.61, "asymmetry": 0.02, "Vzz_axis": "towards a neighbouring O", "isotope": "23Na", "quadrupole_coupling_size_MHz": 1.54, "highest_NQR_line_MHz": 0.769}, "Ag": {"Vzz_1e21_V_per_m2": -10.7, "asymmetry": 0.95}, "H1": {"Vzz_1e21_V_per_m2": 3.43, "asymmetry": 0.14, "isotope": "2H", "quadrupole_coupling_size_MHz": 0.237, "highest_NQR_line_MHz": 0.186}, "H2": {"Vzz_1e21_V_per_m2": 3.93, "asymmetry": 0.12, "isotope": "2H", "quadrupole_coupling_size_MHz": 0.272, "highest_NQR_line_MHz": 0.212}, "C1": {"Vzz_1e21_V_per_m2": 3.9, "asymmetry": 0.42}, "C2": {"Vzz_1e21_V_per_m2": 3.85, "asymmetry": 0.43}, "C3": {"Vzz_1e21_V_per_m2": 3.44, "asymmetry": 0.64}, "O1": {"Vzz_1e21_V_per_m2": -14.7, "asymmetry": 0.13, "isotope": "17O", "quadrupole_coupling_size_MHz": 9.1, "highest_NQR_line_MHz": 2.72}, "O2": {"Vzz_1e21_V_per_m2": -13.7, "asymmetry": 0.83, "isotope": "17O", "quadrupole_coupling_size_MHz": 8.5, "highest_NQR_line_MHz": 2.31}, "O3": {"Vzz_1e21_V_per_m2": -13.8, "asymmetry": 0.16, "isotope": "17O", "quadrupole_coupling_size_MHz": 8.55, "highest_NQR_line_MHz": 2.55}, "O4": {"Vzz_1e21_V_per_m2": -12.1, "asymmetry": 0.5, "isotope": "17O", "quadrupole_coupling_size_MHz": 7.48, "highest_NQR_line_MHz": 2.15}}}, "ground_state": {"method": "r²SCAN+rVV10", "program": "dft", "energy_above_hull_meV_per_atom": 208, "magnetic_order": "none"}, "notes_on_the_results": {"notes": ["Among the atoms of Na, Vzz lies along 2 different directions.", "Where the asymmetry is near 1, Vzz's sign and axis say little.", "The remaining notes are on the crystal's structure and ground state.", "Its volume ends 6% smaller than in the measured structure from which it began."]}, "run_times": {"this_property": ["r²SCAN+rVV10 single point with electric field gradients (72 atoms, 60 k-points): 22 s on 16 vCPUs (AMD EPYC)."]}}